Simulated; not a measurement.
{"formula": "SrAu2", "space_group": "I4_1/amd", "property": "Bader charges", "method": {"name": "r²SCAN, with Bader's analysis of the density", "program": "our DFT code", "known_error": "In our tests on over 100 crystals, our DFT code's and VASP's mean charges of an element differed by 0.01 e in the median, and by about 0.3 e at most, in perchlorates, where our DFT code's match a calculation with all the electrons."}, "notes": ["A Bader charge is not an oxidation state: in a salt it's usually smaller, and in an alloy it also counts how the atoms share the space.", "Our own script averages the atoms' charges, and gives any maximum of the density on a bond between two like atoms of a non-metal or metalloid to those atoms.", "Electrons between the atoms, as in an electride, count as an atom's unless the density has a maximum there.", "The values leave out spin–orbit coupling."], "structure": {"origin_choice": 2, "cell": {"a": 4.257, "c": 17.49}, "sites": [["Sr", "4a", 0, 0.75, 0.125], ["Au", "8e", 0, 0.25, 0.2977]], "relaxed_in": "r²SCAN", "starting_structure": "a calculated one from the Alexandria database"}, "values": {"mean_charges_e": {"Sr": 1.48, "Au": -0.74}, "mean_basin_volumes_Å3": {"Sr": 19.5, "Au": 29.9}}, "ground_state": {"method": "r²SCAN", "program": "our DFT code", "energy_above_hull_meV_per_atom": 32, "magnetic_order": "none"}, "notes_on_the_results": {"notes": ["The remaining notes are on the crystal's structure and ground state.", "The crystal lies 32 meV per atom above another structure of this formula, a measured one (COD 1510467) in space group Imma."]}, "run_times": {"this_property": ["Our DFT code, r²SCAN single point with Bader charges (6 atoms, 512 k-points): 20 s on 4 vCPUs (Intel Xeon)."]}}